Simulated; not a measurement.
{"step": "CH3CCHCC* → CH3CCH* + C2*", "face": "Mo(321)", "about": "Part of a network of reactions for the thermal atomic layer deposition of Mo on itself. The slab was cut from the crystal at rev-vdW-DF2's lattice (a = 3.149 Å), and is 8.2 Å thick, with its lowest 45% of atoms held. It has narrow (110) terraces, between close-packed steps. In rev-vdW-DF2's tests of this slab with Cl, CO and an adatom, a finer k-mesh than the energies' moved an energy of adsorption by up to 0.02 eV (0.9%), a wider cell (where the site was the same) by 0.010 eV (0.5%), and more held layers by 0.007 eV (0.4%), where the percentages are of those energies' mean size.", "method": "Plane-wave PAW DFT in our DFT code. rev-vdW-DF2 made the structures and vibrations, from starts that learned potentials proposed, and r²SCAN+rVV10, optB88-vdW and RPBE are single points on those structures. optB88-vdW is close kin to rev-vdW-DF2, so their agreement shows little, and RPBE has no dispersion, so it binds large fragments too weakly. A star marks what is adsorbed. Each fragment is alone in its cell on a clean face, where a film that grows is crowded and rough. Energies are electronic, with no zero-point energy unless they say so. The slab is Mo66, with its lowest 30 atoms held, in a cell of 1.11 nm² by 25 Å, with a dipole correction. Its k-mesh is 2×2 shifted for structures and 3×3 for energies, which are extrapolated from a Gaussian smearing of 0.2 eV. Each energy had a search for lower electronic states. rev-vdW-DF2's also tested for a magnet, and the other methods have spin only where it found one. Wavenumbers are with the slab held still, so by the reduced mass the stretch of a bond to one of its atoms is too low, by up to about half where that atom is much the lighter. Reactants and products are each at their lowest found, and apart, from runs that aren't among those timed here. Atoms count as bonded within 1.22 times the sum of their covalent radii plus 0.1 Å, and hollows of different stacking aren't told apart.", "search": "The learned potential PET-MAD began 18 scans and 40 guesses with the bonds half made, and refined the lowest, which it also tried at 24 other places. Another learned potential climbed from 32 copies of the lowest tops. A second search began from a low pose of CH3CCHCC* that DFT had relaxed. DFT tried 2 of the lowest paths, and a lower one may exist. Moves between sites and conformers are taken to be faster than the step. One calculator jumped between all these structures, which is the likely cause of any warning on its trajectory's energy.", "known_errors": ["Against 15 barriers of small molecules on Ru, Rh, Ir and NiAl, derived from measurements (three are those of functionals that match molecular beams, one of them RPBE), the mean absolute error was 0.41 eV (46% of the mean size) in rev-vdW-DF2, 0.50 (55%) in r²SCAN+rVV10, 0.35 (39%) in optB88-vdW and 0.16 (18%) in RPBE. On average rev-vdW-DF2 put the 7 from the gas 0.56 eV (77%) too low, the 5 splittings on the surface 0.29 eV (31%) too low and the 3 recombinations 0.28 eV (22%) too high. In rev-vdW-DF2, 29 differences between them of over 0.2 eV (0.87 on average) were 58% off, and 86% had the right sign. So rev-vdW-DF2 missed our pass mark (0.2 eV and 25%, with differences under 50% off and 85% right in sign). RPBE met it. Trends between faces are barely tested. No measured case had a halogen, a precursor or a large ligand, or was on Mo or a silicide.", "A random 162 steps were searched again on PET-MAD alone, about three times as hard and from another seed. In rev-vdW-DF2 its top was over 0.1 eV lower (about 14% of a typical barrier) in 24, and that much higher in 11. Only 10 of the lower ones were converged saddles that lead to the products, and those were at most 0.5 eV lower.", "As a test of the program alone, VASP made r²SCAN+rVV10 single points on the same structures for 1099 steps of smaller fragments without spin. Its barriers differed from our DFT code's by a mean 0.004 eV (0.6% of their mean size), and by at most 0.03."], "outcome": "The top is a saddle that was converged on DFT's forces, with a negative curvature along its mode. DFT relaxations from its two sides gave the structures before and after it. Those could stop at 0.05 eV/Å, so either may be a shelf and no true minimum.", "top_above_the_reactants_eV": {"rev-vdW-DF2": 0.7, "r²SCAN+rVV10": 0.69, "optB88-vdW": 0.84, "RPBE": 0.93, "range": "0.24 eV, 30% of their mean size (0.15 eV without RPBE)"}, "reaction_energy_eV": {"rev-vdW-DF2": -0.62, "r²SCAN+rVV10": -0.77, "optB88-vdW": -0.62, "RPBE": -0.66, "range": "0.15 eV, 22% of their mean size (0.15 eV without RPBE)", "signs": "agree"}, "rates": {"about": "By transition-state theory, at kT/h over the highest in free energy of the top and the two sides, with no tunnelling, diffusion or count of equivalent paths. Where two fragments meet, a constant is per site, and is to be multiplied by both coverages. The adsorbate's atoms vibrate harmonically on a rigid slab, with imaginary modes and those under 50 cm⁻¹ raised to that, which understates the entropy of what is loosely bound.", "°C": [200, 300, 400], "forward": {"rev-vdW-DF2_zero_point_change_to_the_top_eV": -0.09, "rev-vdW-DF2_prefactor_over_the_top_at_300_°C_per_s": "4.6e+12", "log10_rate_constant_per_s": {"rev-vdW-DF2": [6.1, 7.3, 8.1], "r²SCAN+rVV10": [6.3, 7.4, 8.2], "optB88-vdW": [4.6, 6.1, 7.1], "RPBE": [3.7, 5.3, 6.4], "range": [2.6, 2.1, 1.8], "range_without_RPBE": [1.7, 1.3, 1.1]}}, "backward": {"rev-vdW-DF2_zero_point_change_to_the_top_eV": -0.03, "rev-vdW-DF2_prefactor_over_the_top_at_300_°C_per_s": "3.0e+12", "log10_rate_constant_per_s": {"rev-vdW-DF2": [-1.3, 1.2, 2.8], "r²SCAN+rVV10": [-2.7, 0.0, 1.8], "optB88-vdW": [-2.7, -0.1, 1.8], "RPBE": [-4.1, -1.2, 0.8], "range": [2.8, 2.4, 2.0], "range_without_RPBE": [1.4, 1.3, 1.0]}}}, "in_rev-vdW-DF2": {"apart": {"CH3CCHCC*": "C to 3 Mo (×3); C to 2 Mo", "CH3CCH*": "C to 3 Mo (×2)", "C2*": "C to 4 Mo; C to 3 Mo"}, "along_the_path": {"before": {"eV_against_the_top_on_the_structures_mesh": -0.34, "parting_C2–C3_Å": 1.48, "bonded": "C to 4 Mo (×2); C to 3 Mo (×2); H to 1 Mo"}, "top": {"eV_against_the_top_on_the_structures_mesh": 0.0, "parting_C2–C3_Å": 1.88, "bonded": "C to 4 Mo (×2); C to 3 Mo (×2)"}, "after": {"eV_against_the_top_on_the_structures_mesh": -0.4, "parting_C2–C3_Å": 2.54, "bonded": "C to 4 Mo (×2); C to 3 Mo (×2); H to 1 Mo"}}, "at_the_top": {"bonds_to_the_slab_Å": {"C1–Mo(s)": [2.14, 2.23, 2.25, 2.35], "C2–Mo(s)": [2.13, 2.18, 2.25], "C3–Mo(s)": [2.29, 2.37, 2.38, 2.4], "C5–Mo(s)": [2.21, 2.23, 2.26]}, "own_bonds_Å": {"C1–C2": 1.39, "C2–C3": 1.88, "C3–H4": 1.13, "C3–C5": 1.47, "C5–C6": 1.51, "C6–H7": 1.1, "C6–H8": 1.11, "C6–H9": 1.11}, "bader_charge_e": -2.44, "bader_charges_e": {"C1": -0.77, "C2": -0.65, "C3": -0.49, "H4": 0.04, "C5": -0.6, "C6": 0.02, "H7": 0.02, "H8": 0.01, "H9": -0.02}, "work_function_eV": {"clean": 4.45, "with_it": 4.3}, "d_band_centre_of_the_bonded_atoms_when_clean_eV": -0.2, "largest_move_of_a_slab_atom_Å": 0.14, "wavenumbers_cm-1": "332i 122 138 214 294 330 350 380 403 435 480 512 548 850 895 969 974 1086 1117 1202 1343 1393 1410 2594 2854 2904 2958", "structure_Å": "C1 0.00 0.00 0.22; C2 -1.31 0.05 0.68; C3 -1.98 1.79 0.43; H4 -1.22 2.25 1.13; C5 -3.38 2.03 0.83; C6 -3.62 2.75 2.14; H7 -3.24 2.15 2.99; H8 -3.13 3.74 2.15; H9 -4.70 2.94 2.33; Mo(s) -1.30 0.71 -1.47; Mo(s) 0.77 -1.24 -1.47; Mo(s) 1.56 1.19 -0.64; Mo(s) -1.28 -1.96 -0.02; Mo(s) -3.41 -0.08 0.10; Mo(s) -3.31 2.57 -1.37; Mo(s) -0.39 3.19 -0.70; Mo(s) -5.44 1.75 0.06"}}, "run_times": ["a search for a fragment's poses with the learned potential PET-MAD (75 atoms): 665 s on 16 vCPUs (AMD EPYC).", "a search for a step's saddles with the learned potential PET-MAD, 2 runs (75 atoms): 533 to 653 s each on 16 vCPUs (AMD EPYC).", "rev-vdW-DF2 search for a saddle and its ends in our DFT code, with the learned potential PET-MAD choosing the steps, 2 runs (75 atoms): 745 to 1,585 s each on 16 vCPUs (Intel Xeon).", "rev-vdW-DF2 relaxation of a slab in our DFT code (66 atoms): 29 s on 16 vCPUs (AMD EPYC).", "rev-vdW-DF2 single point on a slab in our DFT code, with a search for lower electronic states, 3 runs (66 to 75 atoms): 16 to 1,075 s each on 16 vCPUs (AMD EPYC, Intel Xeon).", "r²SCAN+rVV10 single point on a slab in our DFT code, with a search for lower electronic states, 2 runs (66 to 75 atoms): 117 to 153 s each on 16 vCPUs (AMD EPYC).", "optB88-vdW single point on a slab in our DFT code, with a search for lower electronic states, 2 runs (66 to 75 atoms): 36 to 90 s each on 16 vCPUs (AMD EPYC, Intel Xeon).", "RPBE single point on a slab in our DFT code, with a search for lower electronic states, 2 runs (66 to 75 atoms): 34 to 145 s each on 16 vCPUs (AMD EPYC, Intel Xeon).", "searches for saddles and their ends with a learned potential, and not DFT (75 atoms): 26 s on one shared H100.", "rev-vdW-DF2 force constants of an adsorbate by finite differences in our DFT code, 2 runs (75 atoms): 498 to 1,063 s each on 16 vCPUs (AMD EPYC, Intel Xeon)."]}